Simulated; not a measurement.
{"formula": "Bi12GeO20", "space_group": "I23", "property": "point defect", "of": {"defect": "interstitial Bi"}, "method": {"name": "r²SCAN supercell at one k-point, searched from several starting structures in PBEsol, corrected for its size, and set against HSE06's band edges", "program": "VASP 6.6.1, with our DFT code for the band edges and the permittivity, and pydefect 0.10.1 for the correction", "known_error": "This sort of defect wasn't checked systematically, but donors' levels deeper than 0.1 eV were 0.4 eV from measured ones on average, and anion vacancies' 0.6 eV; formation energies were 0.5 eV off for Schottky and Frenkel pairs, nearly all in halides, and a like calculation of neutral oxygen vacancies was 0.8 eV off."}, "notes": ["Charges from +3 to +1 were calculated, in a supercell of 66 atoms whose images lie 10.2 Å apart. There, at one mean-value k-point, away from Γ, VASP relaxed ten defect structures with PBEsol, and then, with r²SCAN, the best at each charge that the defect held. A relaxation stops, often at its first step in the second functional, once it is predicted to gain under 4 meV more in the first or 8 meV in the second, and that gain is counted. One that runs out of steps may have up to 50 meV left. The size correction (after Kumagai and Oba) uses a static permittivity of 37.", "The remaining notes are on the crystal's structure and ground state.", "With spin–orbit coupling a gap in r²SCAN is usually too narrow, so it needn't be nearer the real one than the gap without."], "caution": "Some of these results are doubtful; see the notes after them.", "values": {"host_band_gap_eV": 3.62, "stable_charges": [3, 2, 1, 0], "further_charges_may_be_stable": true, "transition_levels": [{"charges": "+3/+2", "above_valence_band_eV": 2.82, "below_conduction_band_eV": 0.8}, {"charges": "+2/+1", "above_valence_band_eV": 3.03, "below_conduction_band_eV": 0.59}, {"charges": "+1/0", "above_valence_band_eV": null, "below_conduction_band_eV": null}], "formation_energy_with_fermi_level_at_valence_band_top_eV": {"+3": -3.25, "+2": -0.42, "+1": 2.61, "0": null}, "formation_energy_with_fermi_level_in_mid_gap_eV": 2.19, "growth_for_these_energies": {"favours_the_defect": "most", "chemical_potentials_from_elements_at_0_K_eV": {"Bi": 0.0}, "in_equilibrium_with": ["elemental Bi"]}, "opposite_growth": {"chemical_potentials_from_elements_at_0_K_eV": {"Bi": -1.62}, "in_equilibrium_with": ["O₂ gas at 1000 K and 1 bar", "solid Bi₄Ge₃O₁₂ from the Materials Project"], "adds_to_formation_energy_eV": 1.62}, "unpaired_electrons": {"+3": 0, "+2": 1, "+1": 0}, "capture_of_a_carrier": {"charge_before": 2, "captures": "hole", "zero_phonon_line_eV": 2.82, "relaxation_energy_eV": 0.53, "mean_phonon_energy_meV": 51, "huang_rhys_factor": 10.3, "classical_barrier_to_nonradiative_capture_eV": 2.5, "emission_peak_if_radiative_eV": 2.3, "emission_width_at_300_K_eV": 0.44}}, "structure": {"cell": {"a": 10.191}, "sites": [["Bi", "24f", 0.0165, 0.1762, 0.6813], ["Ge", "2a", 0, 0, 0], ["O", "8c", 0.1004, 0.1004, 0.1004], ["O", "8c", 0.3049, 0.3049, 0.3049], ["O", "24f", 0.0127, 0.3663, 0.2514]], "relaxed_in": "r²SCAN", "starting_structure": "a measured one from the Crystallography Open Database"}, "ground_state": {"method": "r²SCAN", "program": "our DFT code", "energy_above_hull_meV_per_atom": 0, "magnetic_order": "none"}, "notes_on_the_results": {"notes": ["Aligned by the mean electrostatic potential, HSE06's valence-band top lies 0.51 eV below r²SCAN's, and its conduction-band bottom 0.20 eV above r²SCAN's, whose gap is 2.91 eV with the supercell's settings. These values leave out spin–orbit coupling, which narrows the ground state's gap by 0.32 eV. Unless it is said below, a deep level stays put while those edges move, so its depth changes by that edge's shift.", "The level (+1/0) isn't settled: at a charge of 0, its electron might trap itself in so polar a crystal, and no distortion that would trap it was calculated. It isn't known whether the defect can turn negative.", "At a charge of +3, it has 4 O at 2.11 to 2.29 Å. At a charge of +2, with one unpaired electron and 32% of the atoms' spin on one Bi, it has 4 O at 2.21 to 2.33 Å. At a charge of +1, it has 4 O at 2.29 to 2.36 Å.", "At a charge of +2 the defect can capture a hole from the valence-band top, which frees 2.82 eV. The atoms then move, by 3.0 amu^½ Å in mass-weighted distance, and give 0.53 eV to phonons, so the emission peaks at 2.30 eV. Of that relaxation, 0.20 eV is the correction for the cell's size, mostly for the ions' polarisation beyond it. The motion and its forces are only those within the cell. By the forces that set off that motion, the phonons' mean energy is 51 meV, and so the Huang–Rhys factor is 10. That makes the band 0.39 eV wide at half its height in the cold, and 0.44 eV at 300 K. The two states' parabolas cross 2.5 eV up, which is the classical barrier to capture without light. Any error in HSE06's gap passes into these energies. Stiff modes rule the phonons' mean energy, so the Huang–Rhys factor is a lower bound. In our tests in GaN, this method's emission peaks were 0.15 to 0.9 eV too low.", "At a charge of +3 and +1 at least one starting structure didn't settle, or rearranged the whole cell, and is left out. The search stops at a charge of +3, though the defect has more electrons to lose. So a level may be missing, and the formation energy too high where the Fermi level is low.", "These further numbers aren't settled. With a calculated band mass of 1.1 free-electron masses, a hydrogen-like model would bind the electron at a charge of 0 by roughly 0.01 eV.", "These numbers aren't settled, and are only for information. With the Fermi level at the valence-band top, the formation energy came out at 6.22 eV or less at a charge of 0. A bound isn't a run's energy, but that of the next charge with a weakly bound carrier added.", "O₂ is taken as no richer than at 1000 K and 1 bar, and all else is at 0 K. With the Fermi level less than 1.08 eV above the valence-band top its energy is below zero, so it would form until it had pushed the Fermi level back.", "The charge +2 is stable by only 0.10 eV, which is within this method's error, so it may not be stable at all. Each charge's spin was chosen in PBEsol, at a k-point that splits degenerate levels, so a higher one may be the true one. Only its likeliest places were calculated, so a lower one may have been missed. Only the nearest neighbours are listed, so longer bonds may be left out. In such a compound of Bi, HSE06's gap may be too wide as well as too narrow, and the levels' depths err with it. The edges' error also passes into the formation energies of charged states, and of those with a shallow or localised carrier.", "The remaining notes are on the crystal's structure and ground state.", "The ground state's band edges weren't searched for again with spin–orbit coupling, so its gap with that may be too wide.", "Without spin–orbit coupling, a wide gap in r²SCAN of an oxide of Bi is typically within about 10% of the measured edge of absorption."]}, "run_times": {"this_property": ["Our DFT code, r²SCAN single point (33 atoms, 5×5×5 k-mesh): 55 s on 4 vCPUs (Intel Xeon 6975P-C).", "Our DFT code, HSE06 single point with band energies (33 atoms, 3×3×3 k-mesh, bands at 2 k-points): 2.7 min on 16 vCPUs (Intel Xeon).", "Our DFT code, r²SCAN single point with band energies (33 atoms, 32 k-points, bands at 4 k-points): 27 s on 4 vCPUs (AMD EPYC).", "Our DFT code, r²SCAN DFPT Γ-point phonons, permittivity and Born charges with their ground state (33 atoms, 3×3×3 k-mesh, further k-points of its own for the field's response): 2.0 min on 16 vCPUs (AMD EPYC).", "pydefect, finite-size charge corrections, 16 runs: 2 to 3 s each on 4 vCPUs (AMD EPYC), summing to 43 s.", "Its runs, timed or not, include those on the perfect crystal, and any on an element, but not those behind its hull of competing phases."]}}